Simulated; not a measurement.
{"formula": "Tl2Te", "space_group": "C2/c", "property": "relaxed structure and ground state", "method": {"name": "SCAN", "program": "VASP 6.6.1", "in_general": "The crystal is relaxed with density functional theory in VASP, a plane-wave PAW code, using SCAN, a meta-GGA functional, with spin. DFT starts from a learned potential's guess (PET-MAD or PET-OMat) where that lies near the starting structure, and from the starting structure too where the guess goes far. A few collinear magnetic orders are tried wherever a moment survives, and the relaxation keeps the starting symmetry unless such an order lowers it. All this is at 0 K, for perfectly ordered crystals, without zero-point energy, spin–orbit coupling, a Hubbard U or long-range dispersion forces. VASP gives the energies, forces and stresses, and our own optimiser moves the atoms and the cell, with the stress corrected for the finite cutoff.", "caveats": ["Spin–orbit coupling, which is left out, may narrow or close this gap. In our tests on 202 insulators with thallium, pooled over methods from PBE and r²SCAN to hybrids and G₀W₀, it took 0.15 eV off the gap in the median, and up to 1.0."]}, "structure": {"cell": {"a": 15.964, "b": 9.065, "c": 31.56, "beta": 99.78}, "sites": [["Tl", "8f", 0.0058, 0.2281, 0.1466], ["Tl", "8f", 0.0418, 0.2722, 0.8096], ["Tl", "8f", 0.0876, 0.1093, 0.5883], ["Tl", "8f", 0.0803, 0.4211, 0.9287], ["Tl", "8f", 0.1073, 0.4301, 0.2415], ["Tl", "8f", 0.1323, 0.4694, 0.0373], ["Tl", "8f", 0.1343, 0.0762, -0.0006], ["Tl", "8f", 0.1481, 0.0507, 0.6982], ["Tl", "8f", 0.1973, 0.09, 0.3127], ["Tl", "8f", 0.2074, 0.2251, 0.4364], ["Tl", "8f", 0.2233, 0.2334, 0.1221], ["Te", "4e", 0, 0.0951, 0.25], ["Te", "8f", 0.0362, 0.2472, 0.4857], ["Te", "8f", 0.1015, 0.426, 0.629], ["Te", "8f", 0.1108, 0.0743, 0.8946], ["Te", "8f", 0.16, 0.423, 0.3525], ["Te", "8f", 0.2327, 0.2575, 0.774]], "relaxed_in": "SCAN", "starting_structure": "a measured one from the Crystallography Open Database", "before_relaxation": {"space_group": "C2/c", "cell": {"a": 15.662, "b": 8.987, "c": 31.196, "beta": 100.76}, "sites": [["Tl", "8f", 0.0086, 0.2388, 0.1425], ["Tl", "8f", 0.0395, 0.2594, 0.8078], ["Tl", "8f", 0.083, 0.0902, 0.5849], ["Tl", "8f", 0.083, 0.4103, 0.9298], ["Tl", "8f", 0.1055, 0.4425, 0.2383], ["Tl", "8f", 0.1348, 0.4749, 0.036], ["Tl", "8f", 0.1456, 0.0757, 0.0003], ["Tl", "8f", 0.1486, 0.0452, 0.695], ["Tl", "8f", 0.195, 0.0964, 0.3124], ["Tl", "8f", 0.2144, 0.2439, 0.4379], ["Tl", "8f", 0.2205, 0.2372, 0.1204], ["Te", "4e", 0, 0.0988, 0.25], ["Te", "8f", 0.0317, 0.2437, 0.4825], ["Te", "8f", 0.1048, 0.41, 0.6284], ["Te", "8f", 0.1131, 0.0634, 0.895], ["Te", "8f", 0.1584, 0.434, 0.3511], ["Te", "8f", 0.2307, 0.2498, 0.774]]}}, "values": {"volume_Å3_per_atom": 34.1, "density_g_per_cm3": 8.71, "formation_energy_eV_per_atom": -0.294, "band_gap_eV": 0.74, "least_direct_gap_eV": 0.82, "magnetic_order": "none"}, "measured": ["Measured at 293 K: a = 15.662 Å, b = 8.987 Å, c = 31.196 Å and β = 100.76° (Černý et al., Acta Crystallographica C, 2002; COD 2012689). The relaxed volume is 4.3% larger. In the measured cell, the relaxed fractional coordinates put every atom within 0.21 Å of its measured place."], "notes_on_the_results": {"notes": ["Relaxed Tl₂Te: space group C2/c, 66 atoms in the primitive cell, 34.10 Å³ per atom, 8.71 g/cm³", "Neighbours: Tl1 has 4 Te at 3.19 to 3.57 Å and 3 Tl (1 at 3.60, 1 at 3.65 and 1 at 3.68 Å) [TlTe₄, with angles of 84 to 149°; 1 more Te at 4.12 Å]. Tl2 and Tl5 have 5 Te at 3.18 to 3.83 Å and 4 Tl at 3.56 to 3.77 Å. Tl3 has 3 Te (1 at 3.14, 1 at 3.32 and 1 at 3.44 Å) and 2 Tl at 3.46 and 3.48 Å [TlTe₃, with angles of 91, 92 and 96°]. Tl4 has 5 Te at 3.15 to 3.87 Å and 8 Tl at 3.42 to 4.07 Å. Tl6 has 3 Te (1 at 3.16, 1 at 3.28 and 1 at 3.34 Å) and 5 Tl at 3.42 to 3.86 Å. Tl7 and Tl10 have 3 Te at 3.18 to 3.37 Å and 4 Tl at 3.45 to 3.85 Å. Tl8 has 4 Te at 3.16 to 3.70 Å and 5 Tl at 3.48 to 3.85 Å [1 more Te at 4.04 Å]. Tl9 has 6 Te at 3.36 to 3.47 Å and 4 Tl at 3.79 to 3.94 Å [TlTe₆ octahedron, angles 86 to 93°]. Tl11 has 4 Te at 3.23 to 3.67 Å and 2 Tl at 3.54 and 3.68 Å [TlTe₄, all to one side, with angles of 76 to 163°]. Te1 has 10 Tl at 3.36 to 3.83 Å. Te2 and Te3 have 8 Tl at 3.14 to 3.87 Å. Te4 and Te6 have 8 Tl at 3.16 to 3.52 Å. Te5 has 8 Tl at 3.18 to 3.70 Å.", "DFT ends in this structure both from the starting structure and from a learned potential's guess.", "Formation energy: −0.294 eV per atom, from hcp Tl (space group P6_3/mmc) and trigonal Te (space group P3_121).", "Magnetism: no moments survive from a start with parallel spins.", "Band gap (SCAN): 0.74 eV, indirect, from Γ to the zone-boundary point k = (1, 0, 0). The least direct gap is 0.82 eV, at Γ. Spin–orbit coupling, which is left out, may narrow or close this gap. In our tests on 202 insulators with thallium, pooled over methods from PBE and r²SCAN to hybrids and G₀W₀, it took 0.15 eV off the gap in the median, and up to 1.0. Here k is in the reciprocal axes of the conventional cell."]}, "run_times": {"this_calculation": ["The learned potential PET-MAD, first guess at the structure, which DFT may not use (66 atoms): 12 s on 4 vCPUs (Intel Xeon).", "VASP, SCAN single point, 2 runs (66 atoms, 4 k-points, spin-polarised, light settings): 59 to 83 min each on 16 vCPUs (AMD EPYC).", "The learned potential PET-OMat, finite-difference Hessian to precondition DFT's relaxation, 3 runs (66 atoms): 17 to 26 s each on 4 vCPUs (Intel Xeon), summing to 68 s.", "VASP, SCAN relaxation, 3 runs (66 atoms): from 1.9 h (4 k-points, 5 steps) to 3.8 h (12 k-points, 3 steps) on 32 vCPUs, summing to 9.0 h.", "VASP, SCAN single point with band energies (66 atoms, 12 k-points, bands at 59 k-points): 5.1 h on 32 vCPUs (AMD EPYC).", "Together these used 489 vCPU-hours."]}}